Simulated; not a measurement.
{"what": "Modifying a surface, as before an etch: OH replaced by Br, on hydroxylated monoclinic HfO₂(-111), with 2.3 terminal OH and 2.3 bridging OH per nm²", "coverage": "1 exchange in the cell, which is 0.8 per nm², or 1/3 for each (1×1) cell of the unreconstructed face", "series": "The coverage changes, through 1, 2, 4 and 6 in the cell.", "method": "Plane-wave PAW DFT in our DFT code, with a smooth cutoff centred on 570 eV, a Γ-centred 2×2 mesh, a dipole correction, and Gaussian smearing of 0.02 eV, extrapolated to zero. Slabs and gases were relaxed in r²SCAN+rVV10. RPBE, rev-vdW-DF2 and HSE06 are single points on the r²SCAN+rVV10 structures and lattice, and of those only rev-vdW-DF2 has dispersion. The cell keeps the untreated lattice, so a modified layer can be strained. Energies have no zero-point, thermal or spin–orbit terms, and none is a barrier. Each slab's energy had a search for lower electronic states, spin-polarised ones included (a lighter one in HSE06). Each gas is the lowest of a few shapes, in each functional's own lowest spin, which needn't be the measured ground state.", "starting_surface": "Hf₃₆H₁₂O₇₈, over 131.0 Å². The slab was cut from the bulk crystal, with 3 trilayers, of which the lowest is held. Water was split on it, at places that were sought with the learned potential PET-MAD and ranked in r²SCAN+rVV10. Its back has the same ending, which is held too. A terminal OH can lean over to bridge two Hf at almost no change of energy, so an adsorbate can move it. On the like face of ZrO₂ every OH is bridging.", "search": "Basin hopping with short anneals, on the learned potentials PET-MAD-XS and PET-MAD-S (1.6), which have no spin, tried 4,953 structures, with the added atoms on the surface, in its bonds and beneath it. The lowest structures on like materials and with other added elements were also tried here, first on a learned potential. The surface's own atoms could move, but none was added or lost beyond the exchange, which fixes only the net composition. A structure didn't count if a molecule had come off (but for a hydride that hydrogen bonds hold), if two like added atoms had bonded, if one lay among the held atoms, or if it stood over 6 Å above the starting top. DFT calculated 16 of them and relaxed 15, with PET-MAD-S choosing the optimiser's steps. The lowest in this cell needn't be the real surface's form, nor one that it can reach.", "known_errors": "This surface's values haven't been checked against measurements. On elemental metals, r²SCAN+rVV10 overbound 14 measured adatoms by a mean 12% of their bonds (0.41 eV), and RPBE erred by 5%. Against nine measured enthalpies of reactions among main-group gases, the bare electronic energies were off by a mean 2% (0.16 eV) in r²SCAN+rVV10, 8% in RPBE, 5% in rev-vdW-DF2 and 2% in HSE06. Against four of tungsten's fluorides, which also lack spin–orbit coupling, r²SCAN+rVV10 overbound by a mean 7% (0.9 eV). Removal energies haven't been checked against measurements, and aren't etch rates. They can jump by several eV between coverages, with how well the hole heals. Of about 1,600 whose remaining atoms another calculation also reached, a fifth were over 10% lower with the rest in its lowest known form. RPBE's removal energies can be far below the others'. In one test each on Si, TiN and HfO₂, relaxing the slabs in RPBE at its own volume raised them by 1, 5 and 19% (up to 0.65 eV), which closed under a fifth of that difference. A second search, twice as hard and from another seed, ended over 0.05 eV a cell above or below the first in 3 of 78 plain overlayers, and in 33 of 76 rebuilt layers. Those 33 differed by a median 3% of the mean reaction energy (0.04 eV), and four by over 10%. On the same structures and one k-point, VASP differed from our DFT code by a mean 0.7% in both 173 reaction energies (0.01 eV) and 100 removal energies (0.03 eV).", "lowest_structure_in_r²SCAN+rVV10": "The added atoms lie on the surface, and break none of its back bonds.", "reaction_energies_eV (negative is downhill)": [{"reaction": "OH(surface) + HBr(g) → Br(surface) + H₂O(g)", "mean_from_the_starting_surface": {"r²SCAN+rVV10": -0.67, "RPBE": -0.3, "rev-vdW-DF2": -0.52, "HSE06": -0.51}, "methods_on_its_sign": "they agree"}, {"reaction": "OH(surface) + 1/2 Br₂(g) → Br(surface) + 1/2 O₂(g) + 1/2 H₂(g)", "mean_from_the_starting_surface": {"r²SCAN+rVV10": 1.29, "RPBE": 1.58, "rev-vdW-DF2": 1.46, "HSE06": 1.56}, "methods_on_its_sign": "they agree"}], "the_modified_layer": {"about": "All in r²SCAN+rVV10, as means over each group. For the surface's own atoms, two numbers are the values before and after the modification. Bonds are judged by distance. A back bond joins two of the starting surface's atoms, other than H and terminal groups, and counts as broken once it's 25% longer or another atom has gone into it. ICOHP (more negative for a stronger covalent bond, and not a bond energy) and the bond order ICOBI come from our DFT code's own, still provisional projection, and compare only between bonds of the same elements. Bader's charges are left out where their basins are in doubt. Löwdin's depend on the projection, and show only trends.", "added_atoms": [{"atoms": "1 Br, bonded to 1 Hf", "height_over_those_Å": 2.51, "Bader_charge_e": -0.72, "Löwdin_charge_e": -0.43, "Br–Hf": {"length_Å": 2.759, "ICOHP_eV": -3.1, "ICOBI": 0.53}}], "lowest_and_highest_added_atom_over_the_starting_top_Å": [-0.07, -0.07], "mean_distance_to_the_nearest_like_added_atom_Å": {"Br": 11.87}, "the_surface's_atoms": [{"atoms": "1 Hf, bonded to 1 Br of the added atoms", "rise_Å": -0.1, "Bader_charge_e": [2.72, 2.67], "change_of_Löwdin_charge_e": -0.07, "back_bonds_an_atom": {"before": 6.0, "kept": 6.0}, "kept_back_bonds": {"to": "O", "length_Å": [2.174, 2.142], "ICOHP_eV": [-4.13, -4.41], "ICOBI": [0.488, 0.539]}}], "broken_back_bonds_in_the_cell": 0}, "levels_eV": {"about": "The edges are the highest filled and lowest empty levels on the mesh, from the vacuum over the top face. The whole slab's are often states of its untreated back, so the upper half's take only levels with a third or more of their weight above about the starting slab's middle, and can jump by 1 eV or more as a level crosses that share. They are a thin slab's, which may be surface states, and aren't the bulk's ionisation energy or electron affinity.", "edges": {"r²SCAN+rVV10": {"before": {"whole_slab": [-7.01, -2.14], "upper_half": [-7.01, -2.14]}, "after": {"whole_slab": [-6.53, -2.01], "upper_half": [-6.53, -1.97]}}, "HSE06": {"before": {"whole_slab": [-7.74, -1.76], "upper_half": [-7.74, -1.76]}, "after": {"whole_slab": [-7.06, -1.61], "upper_half": [-7.06, -1.61]}}}, "rise_of_the_vacuum_level_over_the_held_atoms'_potential": {"r²SCAN+rVV10": -0.13, "RPBE": -0.12, "rev-vdW-DF2": -0.12, "HSE06": -0.15}}, "other_structures": {"others_that_r²SCAN+rVV10_relaxed_to_within_0.01_to_0.2_eV_a_cell": 7, "some_with_other_sites_or_bonds (which needn't be the next lowest)": [{"r²SCAN+rVV10_energy_above_this_one_eV_a_cell": 0.15, "added_atoms": "1 Br bonded to 2 Hf. Broken bonds of the surface's own: 0."}, {"r²SCAN+rVV10_energy_above_this_one_eV_a_cell": 0.28, "added_atoms": "1 Br bonded to 1 Hf. Broken bonds of the surface's own: 2."}]}, "structure": {"about": "Relaxed in r²SCAN+rVV10, in Cartesian Å, and without its 81 deepest atoms.", "cell": [[11.87, 0.0, 0.0], [-4.945, 11.033, 0.0], [0.0, 0.0, 31.0]], "added": ["Br -3.20 10.43 13.22"], "others": ["H 0.31 1.88 12.86", "H 8.18 3.82 12.86", "H 2.52 7.48 12.85", "H 7.14 6.79 12.75", "H 1.57 10.44 12.73", "O 8.62 3.08 12.44", "O 2.96 6.74 12.43", "O 6.64 6.21 12.17", "O 1.06 9.86 12.15", "O 0.36 2.53 12.15", "O 3.93 9.07 11.54", "O -2.34 5.43 11.54", "O 3.33 1.68 11.49", "O -1.52 8.88 11.29", "O 5.81 1.42 11.25", "O 0.13 5.13 11.22", "Hf 4.90 7.14 11.21", "Hf -1.34 3.50 11.21", "O 4.13 5.13 11.19", "O 9.75 1.45 11.19", "O 6.38 8.77 11.17", "Hf -0.60 10.84 11.14", "Hf -1.07 6.91 10.80", "Hf 4.56 3.19 10.80", "Hf 5.19 10.54 10.76", "Hf 2.07 5.70 10.75", "Hf 7.72 2.03 10.74", "O 6.54 3.81 10.72", "Hf -3.58 9.36 10.70", "O 0.90 7.50 10.69", "O 0.23 0.12 10.56", "Hf 1.49 1.74 10.49", "Hf 7.75 5.42 10.45", "Hf 2.18 9.08 10.44", "O 2.40 3.68 10.10", "O -3.19 7.38 10.08", "O 8.01 0.01 10.08", "O -2.32 10.92 9.89", "O 8.92 3.61 9.83", "O 3.30 7.27 9.83", "O -0.23 2.78 9.62", "O 6.01 6.40 9.62", "O 0.43 10.12 9.59"]}, "run_times": ["r²SCAN+rVV10 relaxation of the starting surface in our DFT code, with other functionals' single points (126 atoms): 916 s on 16 vCPUs (AMD EPYC).", "r²SCAN+rVV10 relaxations of a gas in our DFT code, with other functionals' single points, 5 runs (2 to 3 atoms): 29 to 800 s each on 8 vCPUs (AMD EPYC).", "r²SCAN+rVV10 relaxations with the treatment undone, in our DFT code (126 atoms): 637 s on 16 vCPUs (AMD EPYC).", "HSE06 single points in our DFT code, from r²SCAN+rVV10's states (126 atoms): 82 s on one H100.", "basin hopping on the learned potentials PET-MAD-XS and PET-MAD-S (1.6), 2 runs (125 atoms): 1,263 to 1,615 s each on 16 vCPUs (AMD EPYC, Intel Xeon).", "r²SCAN+rVV10 relaxations of a coverage's candidates in our DFT code, with other functionals' single points (125 atoms): 4,701 s on 16 vCPUs (AMD EPYC).", "relaxations with a learned potential, and not DFT, 2 runs (125 atoms): 2 s each on one shared H100.", "a look for atoms to remove, on the learned potential PET-MAD-S (1.6): 3 s on 16 vCPUs (AMD EPYC).", "HSE06 single points in our DFT code, from r²SCAN+rVV10's states (125 atoms): 71 s on one H200."]}